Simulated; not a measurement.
{"formula": "C10H8CaF4O6", "space_group": "C2/c", "property": "electric field gradients and quadrupole couplings", "method": {"name": "r²SCAN+rVV10", "program": "dft", "known_error": "In our tests on 74 crystals, 83 quadrupole couplings of various elements lay typically 10% from the measured ones, and within 25% four times in five, though small ones can be far off."}, "notes": ["The gradients are for atoms at rest. Vzz is the tensor's principal value of largest size. A coupling is the size of eQVzz/h, for the isotope's tabulated quadrupole moment Q (Stone, IAEA, INDC(NDS)-0833, 2021). A site's number counts its element's sites in the structure's order.", "Our tests had no ²H. Where water or a CH₃, NH₃ or NH₄ group turns, a measured coupling is an average, and can be far smaller.", "The remaining notes are on the crystal's structure and ground state.", "The gap in r²SCAN+rVV10 is typically 20 to 30% too narrow, by our tests."], "caution": "Some of these results are doubtful; see the notes after them.", "values": {"sites": {"Ca": {"Vzz_1e21_V_per_m2": 1.96, "asymmetry": 0.82, "isotope": "43Ca", "quadrupole_coupling_size_MHz": 1.94, "highest_NQR_line_MHz": 0.385}, "H1": {"Vzz_1e21_V_per_m2": 3.33, "asymmetry": 0.17, "isotope": "2H", "quadrupole_coupling_size_MHz": 0.23, "highest_NQR_line_MHz": 0.182}, "H2": {"Vzz_1e21_V_per_m2": 2.73, "asymmetry": 0.09, "isotope": "2H", "quadrupole_coupling_size_MHz": 0.188, "highest_NQR_line_MHz": 0.145}, "H3": {"Vzz_1e21_V_per_m2": 2.72, "asymmetry": 0.08, "isotope": "2H", "quadrupole_coupling_size_MHz": 0.188, "highest_NQR_line_MHz": 0.145}, "H4": {"Vzz_1e21_V_per_m2": 2.78, "asymmetry": 0.09, "isotope": "2H", "quadrupole_coupling_size_MHz": 0.192, "highest_NQR_line_MHz": 0.148}, "C1": {"Vzz_1e21_V_per_m2": 3.82, "asymmetry": 0.74}, "C2": {"Vzz_1e21_V_per_m2": 3.29, "asymmetry": 0.05}, "C3": {"Vzz_1e21_V_per_m2": 3.87, "asymmetry": 0.73}, "C4": {"Vzz_1e21_V_per_m2": 1.35, "asymmetry": 0.04}, "C5": {"Vzz_1e21_V_per_m2": 4.05, "asymmetry": 0.06}, "O1": {"Vzz_1e21_V_per_m2": -12.3, "asymmetry": 0.65, "Vzz_axis": "at 89° to its shortest bond (to C)", "isotope": "17O", "quadrupole_coupling_size_MHz": 7.62, "highest_NQR_line_MHz": 2.14}, "O2": {"Vzz_1e21_V_per_m2": -12.3, "asymmetry": 0.56, "Vzz_axis": "at 89° to its shortest bond (to C)", "isotope": "17O", "quadrupole_coupling_size_MHz": 7.61, "highest_NQR_line_MHz": 2.16}, "O3": {"Vzz_1e21_V_per_m2": -16.5, "asymmetry": 0.92, "Vzz_axis": "at 87° to the line to its nearest atom, an H", "isotope": "17O", "quadrupole_coupling_size_MHz": 10.2, "highest_NQR_line_MHz": 2.74}, "F1": {"Vzz_1e21_V_per_m2": 28.6, "asymmetry": 0.17}, "F2": {"Vzz_1e21_V_per_m2": 28.7, "asymmetry": 0.18}}}, "structure": {"cell": {"a": 10.352, "b": 17.666, "c": 7.601, "beta": 100.83}, "sites": [["Ca", "4e", 0, 0.0305, 0.25], ["H", "8f", 0.1786, 0.1012, 0.5351], ["H", "8f", 0.1362, 0.4555, 0.5096], ["H", "8f", 0.126, 0.3596, 0.5783], ["H", "8f", 0.1792, 0.4317, 0.7402], ["C", "8f", 0.129, 0.2287, 1.0338], ["C", "8f", 0.1461, 0.0998, 0.8976], ["C", "8f", 0.179, 0.2999, 0.0833], ["C", "8f", 0.1993, 0.1772, 0.9499], ["C", "8f", 0.1818, 0.4123, 0.6048], ["O", "8f", 0.0922, 0.0638, 0.0066], ["O", "8f", 0.1564, 0.0743, 0.7469], ["O", "8f", 0.1841, 0.0992, 0.4078], ["F", "8f", 0.0094, 0.2114, 1.0626], ["F", "8f", 0.1056, 0.3474, 0.1592]], "relaxed_in": "r²SCAN+rVV10", "starting_structure": "a measured one from the Crystallography Open Database"}, "ground_state": {"method": "r²SCAN+rVV10", "program": "dft", "energy_above_hull_meV_per_atom": 318, "magnetic_order": "none"}, "notes_on_the_results": {"notes": ["By Löwdin's projections, O1's p orbital along the axis of Vzz holds 1.81 electrons, and the two across it 1.51 each on average; O2's p orbital along the axis of Vzz holds 1.81 electrons, and the two across it 1.51 each on average; O3's p orbital along the axis of Vzz holds 1.91 electrons, and the two across it 1.50 each on average. These counts move charge from anions to cations, so they compare only between sites with like neighbours, and to about 0.03 electron. In our tests such counts followed large changes of a gradient, but not always those of about 10%.", "Where the asymmetry is near 1, Vzz's sign and axis say little.", "The remaining notes are on the crystal's structure and ground state.", "The crystal's relaxation moved far from the starting structure.", "Its volume ends 8% smaller than in the measured structure from which it began."]}, "run_times": {"this_property": ["r²SCAN+rVV10 single point with electric field gradients (58 atoms, 75 k-points): 26 s on 16 vCPUs (AMD EPYC).", "r²SCAN+rVV10 single point (58 atoms, 75 k-points): 47 s on 16 vCPUs (AMD EPYC).", "Together these used 19 vCPU-minutes."]}}